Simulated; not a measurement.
{"formula": "Ru2RhPt6", "space_group": "C2/m", "property": "magnetic ground state among collinear orders", "method": {"name": "r²SCAN", "program": "dft", "known_error": "On metals with no moment on V to Ni or in an f shell in our tests, it told rightly whether a magnet has a net moment or is an antiferromagnet in 4 of 7, gave moments to 7 of 18 that have no magnetic order, and made weak magnets' moments several times too large. Its competing phases and elements may have used any of our builds. Put on one zero, their energies agreed within 0.13 meV per atom in nine of ten, but about one magnetic run in fifty ended in another state."}, "notes": ["The values leave out spin–orbit coupling."], "structure": {"cell": {"a": 14.26, "b": 2.755, "c": 8.242, "beta": 124.99}, "sites": [["Ru", "4i", 0.3277, 0, 0.6572], ["Rh", "2a", 0, 0, 0], ["Pt", "4i", 0.0039, 0, 0.3297], ["Pt", "4i", 0.3314, 0, 0.3355], ["Pt", "4i", 0.3354, 0, 0.9961]], "relaxed_in": "r²SCAN", "starting_structure": "a calculated one from the Alexandria database"}, "values": {"magnetic_order": "none", "kind_of_order_is_decided_in_this_method": true, "net_moment_μB_per_formula_unit": 0.0}, "ground_state": {"method": "r²SCAN", "program": "dft", "energy_above_hull_meV_per_atom": 39}, "notes_on_the_results": {"notes": ["No lower state came from starting with parallel or opposed spins."]}}